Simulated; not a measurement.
{"formula": "Sc2MoMn3", "space_group": "C2/m", "property": "magnetic ground state among collinear orders", "method": {"name": "r²SCAN", "program": "dft", "known_error": "On metals of V to Ni other than oxides and halides in our tests, it told rightly whether a magnet has a net moment or is an antiferromagnet in 82 of 96, made strong magnets' net moments 14% too large on average, and gave moments to 13 of 22 that have no magnetic order. Its competing phases and elements may have used any of our builds. Put on one zero, their energies agreed within 0.13 meV per atom in nine of ten, but about one magnetic run in fifty ended in another state."}, "notes": ["The moments are spins alone, and a site's is that within a sphere whose radius is about 0.4 of its atom's shortest bond.", "A label such as Mn1 counts that element's sites, in the structure's order.", "Plain r²SCAN's moments in the antiferromagnetic metals that we tested were about right where the measured ones are large, but 1 to 2 μB too high where those are about 2 μB or less. Plain r²SCAN also gives moments, small or large, to many metals that have no magnetic order.", "r²SCAN's large moments on Mn made several metals' volumes over 5% too large in our tests."], "caution": "Some of these results are doubtful; see the notes after them.", "values": {"magnetic_order": "antiferromagnetic", "kind_of_order_is_decided_in_this_method": true, "net_moment_μB_per_formula_unit": 0.0, "site_moments_μB": {"Sc": [0.07, -0.07], "Mo": [0.58, -0.58], "Mn1": [3.16, -3.16], "Mn2": [3.31, -3.31]}, "list_of_orders": [{"order": "the ground state's order (spins opposed in all of the Mn1–Mo pairs at 2.57 Å, all of the Mn2–Mn2 pairs at 2.61 Å, half of the Mn2–Mo pairs at 2.63 Å, half of the Mn1–Mn2 pairs at 4.49 Å and none of the Mn2–Mn2 pairs at 4.57 Å)", "energy_meV_per_magnetic_atom": -163}, {"order": "spins opposed in all of the Mn2–Mn2 pairs at 2.61 Å, half of the Mn1–Mn2 pairs at 4.49 Å and half of the Mn2–Mn2 pairs at 4.57 Å (no moment on Mo)", "energy_meV_per_magnetic_atom": -150}, {"order": "spins opposed in all of the Mn1–Mo pairs at 2.57 Å, all of the Mn2–Mn2 pairs at 2.61 Å, half of the Mn2–Mo pairs at 2.63 Å, half of the Mn1–Mn2 pairs at 4.49 Å and all of the Mn2–Mn2 pairs at 4.57 Å", "energy_meV_per_magnetic_atom": -129}, {"order": "Mn opposed to Mo (spins opposed in all of the Mn1–Mo pairs at 2.57 Å, none of the Mn2–Mn2 pairs at 2.61 Å, all of the Mn2–Mo pairs at 2.63 Å, none of the Mn1–Mn2 pairs at 4.49 Å and none of the Mn2–Mn2 pairs at 4.57 Å) (1.1 μB on Mo)", "energy_meV_per_magnetic_atom": 0}]}, "structure": {"cell": {"a": 9.134, "b": 5.228, "c": 5.15, "beta": 124.24}, "sites": [["Sc", "4i", 0.3751, 0, 0.6267], ["Mo", "2a", 0, 0, 0], ["Mn", "2c", 0, 0, 0.5], ["Mn", "4e", 0.25, 0.25, 0]], "relaxed_in": "r²SCAN", "starting_structure": "a calculated one from the Alexandria database"}, "ground_state": {"method": "r²SCAN", "program": "dft", "energy_above_hull_meV_per_atom": 71}, "notes_on_the_results": {"notes": ["By their coarse meshes of k-points, the list's energies can be several meV off.", "Spins are opposed in all of the Mn2–Mn2 pairs at 2.61 Å and in half of the Mn1–Mn2 pairs at 2.63 Å. The spins form (010) layers 1.3 Å apart, two up and two down.", "This is the lowest state found from 20 collinear starts. The list's distances and energies, per Mn, are from rougher runs with fewer k-points, on one structure close to the final one. With the two compared states relaxed and with the full k-points, this state lies 118 meV per Mn below the state that parallel spins led to. Some spins of a parallel start turned over by themselves, so there is no relaxed parallel state to compare with. The list leaves out further states, from −111 up.", "In its magnetic order, a distortion shifts atoms by up to 0.06 Å, which is averaged out in the structure that is given."]}}